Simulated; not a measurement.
{"formula": "CaMg(CO3)2", "space_group": "R-3", "property": "infrared spectrum", "method": {"name": "r²SCAN, from the harmonic vibrations at Γ and the Born charges", "program": "dft", "known_error": "In our tests of r²SCAN on 200 measured infrared and Raman lines of 41 crystals, half of the frequencies were within 1.6% and nine in ten within 7%, soft ones worst, but no intensity was compared with a measurement."}, "notes": ["By symmetry, the optical modes are 4Ag + 4Eg, seen in Raman spectra alone; and 5Au + 5Eu, seen in infrared spectra alone.", "The lines are at their harmonic, transverse frequencies. Stability away from Γ wasn't calculated. Only some are described one by one, mostly the strongest. Intensities are areas, averaged over directions and for a mole of the formula as it's written. A relative one has the largest as 100, and is null where symmetry forbids the line. Brackets give the direction of the field that is absorbed. Only the main shares of the kinetic energy are given. A line with no motion named may still stretch bonds.", "The remaining notes are on the crystal's structure and ground state.", "The gap in r²SCAN is typically 20 to 30% too narrow, by our tests."], "values": {"infrared_active_lines": 10, "strongest_line_cm-1": 1431, "its_intensity_km_per_mol": 5269, "total_intensity_km_per_mol": 7308, "highest_polar_longitudinal_frequency_cm-1": 1585, "lines": [{"frequency_cm-1": 152, "symmetry": "Eu (⊥ c)", "relative_intensity": 4, "raman_active": false, "kinetic_energy": "O 60%, Ca 36%"}, {"frequency_cm-1": 154, "symmetry": "Au (∥ c)", "relative_intensity": 3, "raman_active": false, "kinetic_energy": "O 69%, Ca 26%", "motion": "turns CO₃ groups"}, {"frequency_cm-1": 259, "symmetry": "Eu (⊥ c)", "relative_intensity": 4, "raman_active": false, "kinetic_energy": "Ca 39%, O 39%, Mg 21%"}, {"frequency_cm-1": 317, "symmetry": "Au (∥ c)", "relative_intensity": 2, "raman_active": false, "kinetic_energy": "Ca 51%, O 41%"}, {"frequency_cm-1": 356, "symmetry": "Eu (⊥ c)", "relative_intensity": 18, "raman_active": false, "kinetic_energy": "Mg 63%, O 31%", "motion": "stretches Mg–O"}, {"frequency_cm-1": 368, "symmetry": "Au (∥ c)", "relative_intensity": 4, "raman_active": false, "kinetic_energy": "Mg 78%, O 17%", "motion": "stretches Mg–O"}, {"frequency_cm-1": 726, "symmetry": "Eu (⊥ c)", "relative_intensity": 0, "raman_active": false, "kinetic_energy": "O 91%", "motion": "bends CO₃ groups"}, {"frequency_cm-1": 863, "symmetry": "Au (∥ c)", "relative_intensity": 3, "raman_active": false, "kinetic_energy": "C 79%, O 21%", "motion": "bends CO₃ groups"}, {"frequency_cm-1": 1431, "symmetry": "Eu (⊥ c)", "relative_intensity": 100, "raman_active": false, "kinetic_energy": "C 73%, O 27%", "motion": "stretches C–O antisymmetrically"}, {"frequency_cm-1": 1453, "symmetry": "Eg", "relative_intensity": null, "raman_active": true, "kinetic_energy": "C 74%, O 26%", "motion": "stretches C–O antisymmetrically"}], "all_absorbing_lines_cm-1": [152, 154, 259, 317, 356, 368, 726, 863, 1105, 1431], "their_relative_intensities": [4, 3, 4, 2, 18, 4, 1, 3, 0, 100]}, "structure": {"cell": {"a": 4.81, "c": 15.938}, "sites": [["Ca", "3a", 0, 0, 0], ["Mg", "3b", 0, 0, 0.5], ["C", "6c", 0, 0, 0.2427], ["O", "18f", 0.0344, 0.2827, 0.2437]], "relaxed_in": "r²SCAN", "starting_structure": "a measured one from the Crystallography Open Database"}, "ground_state": {"method": "r²SCAN", "program": "dft", "energy_above_hull_meV_per_atom": 0, "magnetic_order": "none"}, "notes_on_the_results": {"notes": ["The measured lines, matched by symmetry and order, are from Posch et al. (arXiv:0706.3963; at 300 K).", "The Born charges, as means over directions and each element's atoms, are 2.45 for Ca, 2.25 for Mg, 2.22 for C and −1.52 for O."]}, "run_times": {"this_property": ["r²SCAN DFPT Γ-point phonons, permittivity and Born charges with their ground state (10 atoms, 98 k-points): 61 s on 16 vCPUs (Intel Xeon)."]}}